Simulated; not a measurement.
{"formula": "CeVF6", "space_group": "C2/m", "property": "magnetic ground state among collinear orders", "method": {"name": "r²SCAN+U (U = 1 eV on Ce and 1 eV on V)", "program": "dft", "known_error": "On oxides and halides with a U in our tests, it told rightly whether a magnet has a net moment or is an antiferromagnet in 158 of 184, missed measured ordered moments by 0.3 μB on average, and gave an order to 10 of 11 that really have none."}, "notes": ["The moments are spins alone, and a site's is that within a sphere whose radius is about 0.4 of its atom's shortest bond.", "The electrons with a U may settle in several states, and this is the lowest that a search found in this cell. The moment on Ce is the spin alone, without the orbital moment, which opposes the spin and is usually larger.", "In our tests on five chlorides and bromides, the gap in r²SCAN with a U was up to 1.5 eV too narrow. We have tested no fluoride, whose gap may be several eV too narrow."], "caution": "Some of these results are doubtful; see the notes after them.", "structure": {"cell": {"a": 10.074, "b": 6.018, "c": 5.832, "beta": 124.89}, "sites": [["Ce", "2a", 0, 0, 0], ["V", "2d", 0, 0.5, 0.5], ["F", "4i", 0.2724, 0, 0.3583], ["F", "8j", 0.0424, 0.2717, 0.7691]], "relaxed_in": "r²SCAN+U (U = 1 eV on Ce and 1 eV on V)", "starting_structure": "a calculated one from the Alexandria database"}, "values": {"magnetic_order": "ferromagnetic", "kind_of_order_is_decided_in_this_method": false, "net_moment_μB_per_formula_unit": 3.0, "magnetisation_T": 0.24, "site_moments_μB": {"Ce": 0.94, "V": 1.54}, "list_of_orders": [{"order": "spins opposed in none of the V–V pairs at 5.83 Å, half at 5.87 Å and all of the Ce–Ce pairs at 5.87 Å", "energy_meV_per_magnetic_atom": -55}, {"order": "spins opposed in none of the V–V pairs at 5.83 Å, half at 5.87 Å and none of the Ce–Ce pairs at 5.87 Å", "energy_meV_per_magnetic_atom": -55}, {"order": "spins opposed in none of the V–V pairs at 5.83 Å, half at 5.87 Å and half of the Ce–Ce pairs at 5.87 Å", "energy_meV_per_magnetic_atom": -49}, {"order": "spins opposed in all of the V–V pairs at 5.83 Å, half at 5.87 Å and half of the Ce–Ce pairs at 5.87 Å", "energy_meV_per_magnetic_atom": -48}, {"order": "Ce opposed to V", "energy_meV_per_magnetic_atom": -5.5}, {"order": "parallel spins", "energy_meV_per_magnetic_atom": 0}]}, "ground_state": {"method": "r²SCAN+U", "program": "dft", "energy_above_hull_meV_per_atom": 74}, "notes_on_the_results": {"notes": ["By their coarse meshes of k-points, the list's energies can be several meV off.", "The magnetic order is undecided, since the runs disagree on how the lowest states rank. One of them has a net moment of 1.0 μB per formula unit, and the values are for another.", "This is the lowest state found from 13 collinear starts. The list's distances and energies, per Ce or V atom, are from rougher runs with fewer k-points, on the structure relaxed from parallel spins. With the two compared states relaxed and with the full k-points, the best other state (spins opposed in none of the V–V pairs at 5.83 Å, half at 5.87 Å and none of Ce–Ce at 5.87 Å) lies 0.7 meV per Ce or V atom higher. The list leaves out further states, from −49 up.", "The rougher runs and the final ones disagree by far more than their k-points explain, so they probably reached different fillings of the orbitals. So the differences from parallel spins in the list aren't couplings of the spins, and the order is in doubt."]}}